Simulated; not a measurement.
{"formula": "Zr5Bi4", "space_group": "I4/m", "property": "orbital make-up of the electronic states", "method": {"name": "r²SCAN+rVV10, with Löwdin's projections of the states", "program": "our DFT code", "known_error": "In our tests on 61 crystals, our DFT code and VASP agreed within 0.05 eV on a centre and 1 point on a share nine times in ten, but another choice of orbitals often changes a share by 10 to 60% of itself, and typically moves a centre by 0.1 eV, or by 0.3 for an early metal's d and 0.7 for a metal's p."}, "notes": ["Our DFT code projects the states on free atoms' orbitals, made orthogonal by Löwdin's method, and our own script averages over energy, so counts and shares are approximate.", "A shell's centre is the mean energy of the middle 80% of its filled states, over all its element's atoms, and its marks are the means around their 10% and 90% points. Its count includes its share of the bonds, so a formally empty shell has one too.", "Energies are from the Fermi level, and states are counted down to −17 eV. A shell may have gaps between its marks, so its centre is a mean and needn't be a level. Weight in a distant band can pull a mark far out, and the centre too.", "Densities of states are of both spins, and are converged to about 5%, except beside narrow peaks and in dips. Those at the Fermi level are averaged over about 0.1 eV, so beside a steep edge they take in its tail.", "The rest of the states lies in shells that aren't named, such as most elements' outer s, or in no orbital, as between the atoms. Most metals' empty p shells aren't projected on, so their neighbours' counts and shares take in part of that weight.", "These states are calculated without spin–orbit coupling, which would split Bi 6p."], "caution": "The crystal's structure or ground state is in some doubt; see the notes after the results.", "values": {"filled_shells": {"Zr 4d": {"electrons_per_atom": 3.1, "centre_eV": -1.58, "lower_mark_eV": -4.8, "upper_mark_eV": -0.3}, "Bi 6s": {"electrons_per_atom": 1.7, "centre_eV": -10.94, "lower_mark_eV": -11.5, "upper_mark_eV": -8.1}, "Bi 6p": {"electrons_per_atom": 3.5, "centre_eV": -2.57, "lower_mark_eV": -4.2, "upper_mark_eV": -1.1}}, "states_at_the_fermi_level_per_eV_per_atom": 0.77, "mean_states_per_eV_per_atom_in_ranges_from_the_fermi_level": {"−1.5 to 0 eV": 0.83, "−0.3 to 0 eV": 0.78, "0 to 0.3 eV": 0.88, "0 to 1.5 eV": 0.62}, "shares_at_the_fermi_level_percent": {"Zr 4d": 84, "Bi 6p": 11, "Bi 6s": 1, "the rest": 4}, "states_at_the_fermi_level_per_eV_per_atom_of_its_element": {"Zr 4d": 1.17, "Bi 6s": 0.01, "Bi 6p": 0.18}}, "structure": {"cell": {"a": 11.08, "c": 3.954}, "sites": [["Zr", "2a", 0, 0, 0], ["Zr", "8h", 0.3112, 0.3723, 0], ["Bi", "8h", 0.0531, 0.2853, 0]], "relaxed_in": "r²SCAN+rVV10", "starting_structure": "a calculated one from the Alexandria database"}, "ground_state": {"method": "r²SCAN+rVV10", "program": "our DFT code", "energy_above_hull_meV_per_atom": 89, "magnetic_order": "ferromagnetic"}, "notes_on_the_results": {"notes": ["Within 1.5 eV of the Fermi level the density of states, per eV and atom and averaged over about 0.1 eV, is highest (1.02) at −1.15 eV. It stays above half of that from −2.83 to +0.72 eV, which reaches beyond those 1.5 eV. Within 1.5 eV of the Fermi level it is lowest (0.46) at +0.80 eV.", "The remaining notes are on the crystal's structure and ground state.", "Another structure of this formula, one built by analogy in space group P6_3/mcm, lies 29 meV per atom below the crystal.", "DFT often gives a metal weak moments that the real one lacks, so this one's may not be real."]}, "run_times": {"this_property": ["Our DFT code, r²SCAN+rVV10 single point with density of states (9 atoms, 10×10×10 k-mesh, 18×18×18 k-mesh for the density of states, spin-polarised): 3.3 min on 16 vCPUs (AMD EPYC)."]}}